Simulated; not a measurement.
{"formula": "CdAl4As4Se", "space_group": "R3m", "property": "Seebeck coefficient against doping and temperature", "of": {"carriers": "holes"}, "method": {"name": "Boltzmann equation at a constant relaxation time, on HSE06's bands with spin–orbit coupling, as our own script fitted them to its levels and r²SCAN's", "program": "The DFT code and BoltzTraP2 26.3.1", "known_error": "In our only tests with gaps over 1 eV in r²SCAN, on three oxides and TiCoSb, whose gaps reach 2.2 eV, it fell short of all 14 measured coefficients, typically by a third. Our checks add no k-points between the lines that a note describes, so a value can occasionally be off by several times what they show, above all where many bands cross near an edge, as in a supercell."}, "notes": ["Each mass is that of one parabolic band with as many holes and the same conductivity or Seebeck coefficient.", "The values without an axis are for grains of all orientations side by side.", "While one sign of carrier conducts, the coefficient depends on how the relaxation time changes with energy, and not on its length. The second set of values has scattering in proportion to the density of states, which in doped crystals missed measurements by more, nearly always falling short, and sometimes had the wrong sign.", "Doping only moves the Fermi level in the static crystal's bands, which is crude at 10²¹ per cm³. Phonon drag and polarons are left out, and whether the crystal can be so doped or so heated isn't calculated.", "The remaining notes are on the crystal's structure and ground state.", "The gap in r²SCAN is typically 20 to 30% too narrow, by our tests."], "structure": {"cell": {"a": 4.05, "c": 50.354}, "sites": [["Cd", "3a", 0, 0, 0], ["Al", "3a", 0, 0, 0.1964], ["Al", "3a", 0, 0, 0.4], ["Al", "3a", 0, 0, 0.5944], ["Al", "3a", 0, 0, 0.7982], ["As", "3a", 0, 0, 0.0512], ["As", "3a", 0, 0, 0.2455], ["As", "3a", 0, 0, 0.4491], ["As", "3a", 0, 0, 0.8473], ["Se", "3a", 0, 0, 0.642]], "relaxed_in": "r²SCAN", "starting_structure": "a calculated one, made by putting other elements into a structure from the Materials Project or the Crystallography Open Database and relaxing it with the learned potential PET-OMat"}, "values": {"net_doping_per_cm3": [1e+18, 1e+19, 1e+20, 1e+21], "seebeck_coefficient_microvolt_per_K": {"300 K": [441, 254, 116, 51], "600 K": [579, 384, 209, 95], "900 K": [663, 466, 279, 133]}, "seebeck_coefficient_with_scattering_by_density_of_states_microvolt_per_K": {"300 K": [348, 163, 53, 23], "600 K": [475, 281, 119, 45], "900 K": [554, 358, 178, 68]}, "seebeck_coefficient_by_axis_microvolt_per_K": {"a": {"300 K": [435, 248, 108, 47], "600 K": [568, 373, 200, 91], "900 K": [653, 456, 270, 131]}, "c": {"300 K": [495, 310, 162, 63], "600 K": [638, 441, 254, 108], "900 K": [705, 507, 313, 139]}}, "conductivity_over_relaxation_time_1e18_per_ohm_m_s": {"300 K": [0.043, 0.41, 3.1, 25], "600 K": [0.032, 0.32, 2.9, 25], "900 K": [0.029, 0.28, 2.7, 25]}, "conductivity_over_relaxation_time_by_axis_1e18_per_ohm_m_s": {"a": {"300 K": [0.059, 0.55, 4.0, 29], "600 K": [0.041, 0.4, 3.6, 29], "900 K": [0.035, 0.34, 3.3, 28]}, "c": {"300 K": [0.012, 0.12, 1.3, 19], "600 K": [0.014, 0.14, 1.5, 19], "900 K": [0.016, 0.16, 1.7, 19]}}, "undoped_seebeck_coefficient_microvolt_per_K": {"900 K": -553}, "undoped_seebeck_coefficient_with_scattering_by_density_of_states_microvolt_per_K": {"900 K": -638}, "undoped_seebeck_coefficient_by_axis_microvolt_per_K": {"a": {"900 K": -561}, "c": {"900 K": -518}}, "undoped_conductivity_over_relaxation_time_1e18_per_ohm_m_s": {"900 K": 1.1e-05}, "undoped_conductivity_over_relaxation_time_by_axis_1e18_per_ohm_m_s": {"a": {"900 K": 1.4e-05}, "c": {"900 K": 6.5e-06}}, "undoped_carriers_of_each_sign_per_cm3": {"900 K": 120000000000000.0}, "fermi_level_below_the_valence_band_top_eV": {"300 K": [-0.07, 0.0, 0.09, 0.3], "600 K": [-0.21, -0.08, 0.05, 0.29], "900 K": [-0.37, -0.19, 0.0, 0.27]}, "conductivity_mass_in_electron_masses": {"300 K": [0.65, 0.69, 0.9, 1.1], "600 K": [0.88, 0.89, 0.97, 1.1], "900 K": [0.99, 0.99, 1.0, 1.1]}, "seebeck_mass_in_electron_masses": {"300 K": [0.66, 0.7, 0.93, 1.7], "600 K": [0.97, 0.99, 1.1, 1.7], "900 K": [1.2, 1.2, 1.3, 1.7]}, "highest_power_factor_over_relaxation_time_1e10_W_per_m_K2_s": {"300 K": 6.6, "600 K": 23, "900 K": 44}, "doping_at_that_power_factor_per_cm3": {"300 K": 1e+21, "600 K": 1e+21, "900 K": 1e+21}, "seebeck_coefficient_at_that_power_factor_microvolt_per_K": {"300 K": 51, "600 K": 95, "900 K": 133}, "with_a_coefficient_of_at_least_100_microvolt_per_K": {"highest_power_factor_over_relaxation_time_1e10_W_per_m_K2_s": {"300 K": 4.4, "600 K": 22}, "doping_at_that_power_factor_per_cm3": {"300 K": 1e+20, "600 K": 9e+20}, "seebeck_coefficient_at_that_power_factor_microvolt_per_K": {"300 K": 100, "600 K": 101}}, "gap_of_these_bands_eV": 2.14}, "ground_state": {"method": "r²SCAN", "program": "dft", "energy_above_hull_meV_per_atom": 11, "magnetic_order": "none"}, "notes_on_the_results": {"notes": ["The bands are r²SCAN's, corrected by a fit to HSE06's own levels at 37 k-points. Near the edges the fit misses a point that is left out of it by about 1 meV, on average.", "The bands have a gap of 2.14 eV, against a gap of 1.84 eV in r²SCAN with spin–orbit coupling.", "The sums count the calculated bands' states within 1.2 eV of the band edges, with BoltzTraP2's limit on the Fermi function's argument (fd._FD_XMAX) set to 60. For the second set, our script finds the mean squared velocity at each energy in bins of 0.005 meV, on up to eight randomly shifted k-meshes.", "BoltzTraP2 interpolated the bands from 1,615 k-points that symmetry leaves distinct, and misses further points near the edges by about 1 meV. The crystal's lattice planes lie up to 16.8 Å apart, so each k-point near a band edge was put on a line of 16 across the zone, at right angles to those planes. As a check, the sums were repeated with lines of half as many, and with a Fourier series that is smoother from one line to the next, each time with other random shifts. That changes the given tables of Seebeck coefficients and conductivities by 1% or less, with a coefficient's size taken as at least 86 μV/K and at most 500.", "The undoped values hang on the gap, and the coefficient above all on the assumption that electrons and holes have the same relaxation time. At 900 K they hold only for a perfect crystal, since a real one's defects can outnumber so few carriers. At 300 and 600 K so few carriers cross the gap that they aren't given.", "The highest power factor is sought among the dopings of 10¹⁷ to 10²¹ per cm³ that give the coefficient the carriers' own sign, and leave the Fermi level within 0.5 eV of the gap. At 300, 600 and 900 K it is still rising at one of those limits. At 300 and 600 K its coefficient is under 100 μV/K in size, so the carriers' own conduction of heat would leave a poor thermoelectric."]}, "run_times": {"this_property": ["r²SCAN+SOC single point with band energies, 16 runs (10 atoms, 49 k-points): from 12 s (bands at 8 k-points) to 1.7 min (bands at 126 k-points) on 16 vCPUs, summing to 18 min.", "r²SCAN+SOC single point with band energies (10 atoms, 49 k-points, bands at 4 k-points): 25 s on 4 vCPUs (AMD EPYC).", "Gaussian-process model of a hybrid's correction to the bands, 3 runs: 1 to 2 s each on 4 vCPUs (Intel Xeon), summing to 5 s.", "HSE06+SOC single point with band energies, 2 runs (10 atoms, 16 k-points, light settings): 4.2 min (bands at 15 k-points) and 4.5 min (bands at 18 k-points) on 16 vCPUs (AMD EPYC).", "BoltzTraP2, band interpolation and Boltzmann transport, 3 runs (10 atoms, 28 bands): from 48 s (819 irreducible k-points) to 1.7 min (1,615 irreducible k-points) on 4 vCPUs (AMD EPYC), summing to 4.0 min.", "Together these used 7.4 vCPU-hours."]}}